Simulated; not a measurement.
{"formula": "Na3Ca2RuO6", "space_group": "C2/m", "property": "band gap", "method": {"name": "HSE06, without phonons or spin–orbit coupling", "program": "dft", "known_error": "In our one test on a magnet of a 4d or 5d metal HSE06's gap was about 2 eV wider than the measured one, and in 44 magnetic insulators of 3d metals it missed by 0.7 eV on average."}, "notes": ["Whether the gap is direct is judged in the zone of the magnetic cell, which is twice as large as the crystal's primitive cell and folds its bands.", "Excitations within a partly filled d shell can absorb light far below this gap.", "The remaining notes are on the crystal's structure and ground state.", "r²SCAN can choose the wrong magnetic order, or give one to a crystal that really has none."], "caution": "The crystal's structure or ground state is in some doubt; see the notes after the results.", "values": {"band_gap_eV": 3.04, "gap_type": "indirect", "least_direct_gap_eV": 3.09}, "structure": {"cell": {"a": 5.664, "b": 9.817, "c": 5.734, "beta": 109.45}, "sites": [["Na", "2a", 0, 0, 0], ["Na", "4g", 0, 0.3407, 0], ["Ca", "4h", 0, 0.1672, 0.5], ["Ru", "2d", 0, 0.5, 0.5], ["O", "4i", 0.279, 0, 0.7058], ["O", "8j", 0.2156, 0.3551, 0.7132]], "relaxed_in": "r²SCAN", "starting_structure": "a calculated one from the Alexandria database"}, "ground_state": {"method": "r²SCAN", "program": "dft", "energy_above_hull_meV_per_atom": 0, "band_gap_eV": 1.68, "magnetic_order": "antiferromagnetic"}, "notes_on_the_results": {"notes": ["The remaining notes are on the crystal's structure and ground state.", "The ground state leaves out spin–orbit coupling, which is strong on Ru, and can change or remove the moments, and with them the order and any gap."]}, "run_times": {"this_property": ["HSE06 single point with band energies (24 atoms, 36 k-points, bands at 5 k-points, spin-polarised): 61 s on 16 vCPUs (AMD EPYC)."]}}